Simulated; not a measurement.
{"formula": "Na2BeSe2", "space_group": "Ibam", "property": "band gap", "method": {"name": "HSE06, without phonons or spin–orbit coupling, but for the values that name the coupling", "program": "dft", "known_error": "In our tests on 150 semiconductors to which it gave 1 to 4 eV, HSE06 missed the measured gap by 0.3 eV on average, and was up to about 1 eV too narrow in ionic ones."}, "notes": ["HSE06's band edges were sought on its k-mesh, at points where the ground state's bands lie at or near their edges, and where its own levels pointed to a narrower gap. So a place that symmetry doesn't fix is usually taken from those bands, and is only rough.", "Coordinates of k are in the reciprocal axes of the conventional cell."], "structure": {"cell": {"a": 6.21, "b": 11.691, "c": 5.802}, "sites": [["Na", "8j", 0.1722, 0.3577, 0], ["Be", "4a", 0, 0, 0.25], ["Se", "8j", 0.1962, 0.1073, 0]], "relaxed_in": "r²SCAN", "starting_structure": "a calculated one, made by putting other elements into a structure from the Materials Project or the Crystallography Open Database and relaxing it with the learned potential PET-OMat"}, "values": {"band_gap_eV": 3.8, "gap_type": "indirect", "valence_top_at": "near k = (0.57, 0, 0)", "conduction_bottom_at": "Γ", "least_direct_gap_eV": 3.89, "least_direct_gap_at": "Γ", "band_gap_with_spin_orbit_eV": 3.8}, "ground_state": {"method": "r²SCAN", "program": "dft", "energy_above_hull_meV_per_atom": 0, "band_gap_eV": 3.51, "magnetic_order": "none"}, "notes_on_the_results": {"notes": ["Spin–orbit coupling doesn't change the gap in r²SCAN on this structure, and so is taken not to change HSE06's."]}, "run_times": {"this_property": ["HSE06 single point with band energies (10 atoms, 32 k-points, bands at 5 k-points): 30 s on 16 vCPUs (AMD EPYC).", "r²SCAN+SOC single point with band energies (10 atoms, 48 k-points, with a search for the band edges over many further k-points): 11 s on 16 vCPUs (Intel Xeon).", "Together these used 11 vCPU-minutes.", "Of these, the runs added for a study of the band edges with spin–orbit coupling (methods run: r²SCAN+SOC) used 2.9 vCPU-minutes.", "A calculation may also rest on runs that weren't added for it."]}}